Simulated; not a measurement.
{"formula": "Ca2BiMnO6", "space_group": "C2/m", "property": "phonon spectrum", "method": {"name": "harmonic phonons by finite displacements in r²SCAN+U", "program": "Our DFT code for the forces and phonopy 4.13 for the interpolation, with our own scripts for the force constants and sums", "known_error": "In our tests of r²SCAN, 11 of 136 crystals with a measured structure had an imaginary mode, and in 7 crystals whose lowest mode was at 20i to 73i cm⁻¹, VASP's lay within 9 cm⁻¹ of it."}, "notes": ["The force constants are from frozen waves at 6 distinct wavevectors, on a superlattice that is at least 11 Å across.", "The LO–TO splitting is from Born charges and ε∞ found by perturbation theory in our DFT code with PBEsol+U, on the crystal as relaxed in PBEsol+U, with a U of 3.9 eV on Mn, so the longitudinal modes and the highest frequency are less sure than the rest.", "The optical frequencies at Γ are without the shift of the longitudinal modes.", "The zone's boundary is listed only where a wave doubles the cell.", "The dispersion's lines are in the reciprocal axes of the conventional cell, and run from Γ up to the wave that doubles the primitive cell. A point with * is interpolated, which is least sure for the lowest branches, and can make a real mode imaginary. At ζ = 0 the longitudinal modes have their shift for that direction.", "A negative frequency is an imaginary one.", "Wavevectors q are in the reciprocal axes of the conventional cell.", "The vibrations are calculated without spin–orbit coupling, which can shift them with such heavy atoms.", "The remaining notes are on the crystal's structure and ground state.", "In our tests on oxides, the gap in r²SCAN with a U missed measured ones by 0.5 eV on average, and was about as often too wide as too narrow.", "r²SCAN+U can choose the wrong magnetic order, or give one to a crystal that really has none."], "caution": "Some of these results are doubtful; see the notes after them.", "structure": {"cell": {"a": 9.705, "b": 5.527, "c": 5.527, "beta": 121.73}, "sites": [["Ca", "4i", 0.244, 0, 0.7151], ["Bi", "2a", 0, 0, 0], ["Mn", "2d", 0, 0.5, 0.5], ["O", "4i", 0.2418, 0, 0.1314], ["O", "8j", 0.0644, 0.2594, 0.3277]], "relaxed_in": "r²SCAN+U (U = 1.7 eV on Mn)", "starting_structure": "a calculated one from the Alexandria database"}, "values": {"has_imaginary_modes": true, "most_imaginary_frequency_cm-1": -130, "most_imaginary_at": "q = (1, 0, 0)", "highest_frequency_cm-1": 696, "optical_frequencies_at_gamma_cm-1": [-32, 126, 144, 185, 202, 203, 212, 215, 236, 246, 257, 269, 306, 315, 316, 348, 368, 372, 381, 394, 412, 485, 486, 543, 549, 602, 647], "highest_longitudinal_frequency_at_gamma_cm-1": 684, "frequencies_at_zone_boundary_cm-1": {"q = (1, 0, 0)": [-130, 81, 90, 126, 135, 144, 158, 165, 181, 193, 204, 220, 223, 299, 303, 312, 333, 348, 358, 363, 366, 375, 453, 454, 491, 538, 545, 547, 593, 696], "q = (1, 0, 1/2)": [-67, -20, 78, 107, 108, 125, 163, 184, 207, 208, 224, 232, 233, 258, 284, 306, 319, 323, 342, 370, 372, 374, 452, 471, 500, 506, 539, 543, 651, 671], "q = (0, 0, 1/2)": [36, 53, 95, 116, 124, 125, 157, 181, 185, 196, 209, 225, 250, 261, 271, 333, 339, 340, 345, 363, 382, 390, 435, 452, 496, 525, 527, 545, 645, 672], "q = (1/2, 1/2, 0)": [57, 87, 99, 104, 122, 164, 172, 198, 203, 210, 217, 248, 264, 271, 282, 315, 325, 328, 351, 360, 364, 405, 411, 421, 507, 518, 555, 559, 637, 662], "q = (1/2, 1/2, 1/2)": [73, 81, 117, 126, 141, 150, 152, 172, 184, 197, 198, 246, 264, 273, 275, 307, 331, 331, 356, 365, 378, 397, 413, 449, 485, 534, 560, 588, 601, 686]}, "dispersion_cm-1": {"(ζ, 0, 0)": {"ζ = 0": [-32, 0, 0, 0, 126, 145, 194, 202, 206, 212, 217, 236, 246, 257, 294, 306, 315, 339, 348, 371, 372, 394, 412, 432, 485, 486, 549, 576, 602, 647], "ζ = 1/2*": [-103, 56, 65, 94, 128, 167, 168, 173, 192, 193, 206, 227, 234, 282, 305, 320, 326, 336, 346, 358, 375, 386, 436, 448, 489, 511, 547, 562, 596, 672], "ζ = 1": [-130, 81, 90, 126, 135, 144, 158, 165, 181, 193, 204, 220, 223, 299, 303, 312, 333, 348, 358, 363, 366, 375, 453, 454, 491, 538, 545, 547, 593, 696]}, "(0, ζ, 0)": {"ζ = 0": [0, 0, 0, 116, 126, 145, 185, 203, 212, 215, 216, 236, 246, 269, 278, 315, 316, 327, 368, 368, 372, 381, 394, 412, 485, 486, 543, 602, 647, 671], "ζ = 1/2*": [61, 90, 107, 112, 137, 138, 176, 181, 204, 221, 222, 257, 259, 278, 279, 304, 326, 331, 346, 359, 371, 391, 420, 424, 491, 522, 558, 564, 618, 686], "ζ = 1": [-130, 81, 90, 126, 135, 144, 158, 165, 181, 193, 204, 220, 223, 299, 303, 312, 333, 348, 358, 363, 366, 375, 453, 454, 491, 538, 545, 547, 593, 696]}, "(0, 0, ζ)": {"ζ = 0": [-32, 0, 0, 0, 126, 145, 185, 202, 205, 212, 215, 236, 246, 257, 271, 306, 315, 348, 367, 372, 379, 394, 412, 438, 485, 486, 543, 549, 647, 655], "ζ = 5/24*": [-39, 48, 57, 87, 113, 159, 164, 189, 191, 209, 217, 231, 233, 263, 275, 310, 326, 346, 366, 370, 373, 402, 416, 445, 490, 496, 540, 548, 645, 663], "ζ = 1/4*": [-39, 58, 66, 101, 110, 156, 163, 182, 187, 206, 218, 231, 234, 260, 277, 312, 329, 345, 364, 368, 374, 400, 420, 447, 491, 501, 539, 547, 645, 665], "ζ = 1/2": [36, 53, 95, 116, 124, 125, 157, 181, 185, 196, 209, 225, 250, 261, 271, 333, 339, 340, 345, 363, 382, 390, 435, 452, 496, 525, 527, 545, 645, 672]}}, "density_of_states": {"bin_width_cm-1": 40, "percent_of_modes": [0, 4, 8, 7, 10, 9, 7, 7, 11, 8, 4, 3, 5, 6, 3, 3, 2, 1], "percent_imaginary": 1.2}, "mean_frequency_cm-1": null, "zero_point_energy_meV_per_atom": null, "vibrational_entropy_J_per_K_mol_atoms": null, "isochoric_heat_capacity_J_per_K_mol_atoms": null}, "ground_state": {"method": "r²SCAN+U", "program": "our DFT code", "energy_above_hull_meV_per_atom": 80, "magnetic_order": "antiferromagnetic"}, "notes_on_the_results": {"notes": ["There are imaginary modes at 3 of the 6 wavevectors that were calculated. The lowest calculated mode is 130i cm⁻¹ at the zone-boundary point q = (1, 0, 0). It has 61% of its kinetic energy on O and 39% on Ca. O moves furthest. So the crystal would distort at 0 K, unless zero-point motion prevents it. Heat can make such a structure stable, which harmonic phonons can't show.", "The sums over the modes don't count as values, since they need every mode to be real. With every imaginary mode, which is 1.2% of all, taken as a real one of the same size, the sums over the zone give a mean frequency of 312 cm⁻¹, a zero-point energy of 57.9 meV per atom, and at 298 K an entropy of 21.9 and a heat capacity of 20.2 J/(K·mol of atoms). The lowest gap in the spectrum runs from 471 to 484 cm⁻¹.", "The forces are those of its calculated antiferromagnetic order at 0 K.", "The remaining notes are on the crystal's structure and ground state.", "Another structure of this formula, one from OQMD in space group Cmc2_1, lies 36 meV per atom below the crystal."]}, "run_times": {"this_property": ["Our DFT code, r²SCAN+U single point, 85 runs (spin-polarised): from 21 s (20 atoms, 240 k-points) to 5.2 min (40 atoms, 120 k-points) on 16 vCPUs, summing to 2.7 h.", "Our DFT code, PBEsol+U single point, 4 runs (20 atoms, spin-polarised): from 7 s (24 k-points, light settings) to 21 s (36 k-points) on 4 vCPUs (Intel Xeon), summing to 53 s.", "Our DFT code, PBEsol+U single point, 2 runs (20 atoms, spin-polarised): 7 s (150 k-points) and 16 s (192 k-points) on 16 vCPUs.", "Our DFT code, PBEsol+U search for the lowest filling of the orbitals, 2 runs (20 atoms, 12 k-points, spin-polarised, light settings): 6 to 10 s each on 4 vCPUs (Intel Xeon).", "Our DFT code, PBEsol+U relaxation (20 atoms, 72 k-points, spin-polarised, 6 steps): 15 s on 16 vCPUs (Intel Xeon).", "Our DFT code, PBEsol+U single point with band energies, 2 runs (20 atoms, 150 k-points, spin-polarised): 13 s (bands at 21 k-points) and 52 s (bands at 175 k-points) on 16 vCPUs (Intel Xeon).", "Our DFT code, PBEsol+U DFPT permittivity and Born charges with their ground state (20 atoms, 90 k-points, further k-points of its own for the field's response, spin-polarised): 61 s on 16 vCPUs (Intel Xeon).", "phonopy, phonon spectrum and thermal properties from given force constants (10 atoms): 6 s on 4 vCPUs (AMD EPYC).", "phonopy, phonon density of states from given force constants (10 atoms): 4 s on 4 vCPUs (AMD EPYC).", "phonopy, phonon dispersion from given force constants (10 atoms): 2 s on 4 vCPUs (AMD EPYC).", "Together these used 43 vCPU-hours."]}}